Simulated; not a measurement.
{"fragment": "Ti(NH)Br2", "formula": "TiHNBr2", "face": "TiN(100)", "about": "Part of a network of reactions for the thermal atomic layer deposition of TiN on itself. The slab was cut from the crystal at rev-vdW-DF2's lattice (a = 4.230 Å), and is 6.4 Å thick, with its lowest 50% of atoms held and N and Ti outermost. In rev-vdW-DF2 it had the lowest surface energy of 6 endings with the film's own formula, of 6 low-index faces that aren't polar, each in its smallest cell. In rev-vdW-DF2's tests of this slab with Cl, CO and an adatom, a finer k-mesh than the energies' moved an energy of adsorption by up to 0.03 eV (1.4%), a wider cell (where the site was the same) by 0.010 eV (0.5%), and more held layers by 0.12 eV (6.2%), where the percentages are of those energies' mean size. Its low work function can bring the program's warning of density in the vacuum, but 7.5 Å more vacuum moved the energies of NH₃, NH₂ and Br by under 0.001 eV (0.1% of their binding). Vibrations are taken on a rigid slab, so by the reduced mass the stretch of a bond to one of its N, other than H's, can be a quarter or more too low.", "method": "Plane-wave PAW DFT. rev-vdW-DF2 made the structures and vibrations, from starts that learned potentials proposed, and r²SCAN+rVV10, optB88-vdW and RPBE are single points on those structures. optB88-vdW is close kin to rev-vdW-DF2, so their agreement shows little, and RPBE has no dispersion, so it binds large fragments too weakly. A star marks what is adsorbed. Each fragment is alone in its cell on a clean face, where a film that grows is crowded and rough. Energies are electronic, with no zero-point energy unless they say so. The slab is Ti48N48, with its lowest 48 atoms held, in a cell of 1.07 nm² by 22.5 Å, with a dipole correction. Its k-mesh is 2×2 shifted for structures and 3×3 for energies, which are extrapolated from a Gaussian smearing of 0.2 eV. Each energy had a search for lower electronic states. rev-vdW-DF2's also tested for a magnet, and the other methods have spin only where it found one. Free molecules and solids were relaxed in rev-vdW-DF2 too, in cells and meshes of their own, and each method has one cutoff for them and the slab. Atoms count as bonded within 1.22 times the sum of their covalent radii plus 0.1 Å, and hollows of different stacking aren't told apart. Wavenumbers are with the slab held still, so by the reduced mass the stretch of a bond to one of its atoms is too low, by up to about half where that atom is much the lighter.", "search": "The learned potential PET-MAD relaxed 112 starts, which were made by docking it at random sites. It then tried 64 changes to the lowest. Another learned potential relaxed 144 more starts. DFT relaxed 3 of the proposed structures.", "known_errors": ["Against 9 binding energies of H, O and small molecules on Ru, Rh and Ir, derived from measurements, the mean absolute error was 0.33 eV (29% of the mean size) in rev-vdW-DF2, 0.49 (43%) in r²SCAN+rVV10, 0.33 (29%) in optB88-vdW and 0.29 (25%) in RPBE. In rev-vdW-DF2, all of them were too strong. RPBE's error is mostly that of NH₃ and two alkanes, which it binds too weakly or not at all. In rev-vdW-DF2, 7 differences between them of over 0.2 eV (0.61 on average) were 25% off, and 100% had the right sign. So rev-vdW-DF2 missed our pass mark (0.2 eV and 25%, with differences under 50% off and 85% right in sign). Trends between faces are barely tested. No measured case had a halogen, a precursor or a large ligand, or was on Mo or a compound.", "In all 26 whole reactions that were checked against tabulated enthalpies (of metal halides, carbonyls and RuO₄), all four methods put the way from the gaseous precursor to the film too far uphill, by a mean 1.6 to 1.9 eV a molecule (47% to 57% of the mean size). Their spread doesn't show this error, and how it's shared among the steps is unknown.", "A random 75 early fragments were searched again, about three times as hard and from another seed. In rev-vdW-DF2 that found a state over 0.1 eV lower (3% of a mean formation energy) in 6 of them, by at most 0.8 eV. The larger ones among them had had about 50 to 65 starts on PET-MAD, where later ones have 112."], "formation_energy_eV": {"reaction": "Ti(solid) + 2 HBr(g) + NH3(g) → Ti(NH)Br2* + 2 H2(g)", "rev-vdW-DF2": -5.2, "r²SCAN+rVV10": -5.69, "optB88-vdW": -5.54, "RPBE": -3.91, "range": "1.78 eV, 35% of their mean size (0.49 eV without RPBE)", "signs": "agree"}, "in_rev-vdW-DF2": {"bonded": "Ti to 1 N and 4 Ti; Br to 1 Ti (×2); N to 1 Ti", "bonds_to_the_slab_Å": {"Ti1–N(s)": [1.98], "Ti1–Ti(s)": [2.79, 3.08, 3.08, 3.34], "Br2–Ti(s)": [2.87], "Br3–Ti(s)": [2.87], "N4–Ti(s)": [2.04]}, "own_bonds_Å": {"Ti1–Br2": 2.47, "Ti1–Br3": 2.47, "Ti1–N4": 1.8, "N4–H5": 1.02}, "bader_charge_e": -0.49, "bader_charges_e": {"Ti1": 1.69, "Br2": -0.64, "Br3": -0.64, "N4": -1.26, "H5": 0.37}, "work_function_eV": {"clean": 3.17, "with_it": 3.83}, "d_band_centre_of_the_bonded_atoms_when_clean_eV": 0.79, "largest_move_of_a_slab_atom_Å": 0.2, "wavenumbers_cm-1": "38 49 69 81 88 124 186 202 320 328 353 415 538 755 3417", "poses_and_their_eV_above_it_on_the_structures_mesh": [["Ti to 1 N and 4 Ti; Br to 1 Ti (×2); N to 1 Ti", 0.0], ["Ti to 1 N and 4 Ti; Br to 1 Ti (×2); N to 1 Ti", 0.17]], "structure_Å": "Ti1 0.00 0.00 2.08; Br2 -1.10 2.09 2.79; Br3 -0.22 -2.35 2.79; N4 1.76 0.35 2.07; H5 2.50 0.51 2.76; Ti(s) -0.74 2.09 -0.06; Ti(s) 1.85 0.37 0.03; Ti(s) -2.44 -0.49 -0.14; Ti(s) 0.12 -2.22 -0.06; N(s) -0.29 -0.06 0.12"}, "run_times": ["a search for a fragment's poses with the learned potential PET-MAD (101 atoms): 637 s on 16 vCPUs (Intel Xeon).", "relaxations with a learned potential, and not DFT (101 atoms): 19 s on one shared H100.", "rev-vdW-DF2 relaxation of a slab, 4 runs (96 to 101 atoms): 72 to 301 s each on 16 vCPUs (AMD EPYC, Intel Xeon).", "rev-vdW-DF2 single point on a slab, with a search for lower electronic states, 3 runs (96 to 101 atoms): 50 to 317 s each on 16 vCPUs (AMD EPYC, Intel Xeon).", "r²SCAN+rVV10 single point on a slab, with a search for lower electronic states, 2 runs (96 to 101 atoms): 129 to 131 s each on 16 vCPUs (AMD EPYC).", "optB88-vdW single point on a slab, with a search for lower electronic states, 2 runs (96 to 101 atoms): 54 to 105 s each on 16 vCPUs (AMD EPYC, Intel Xeon).", "RPBE single point on a slab, with a search for lower electronic states, 2 runs (96 to 101 atoms): 41 to 47 s each on 16 vCPUs (AMD EPYC, Intel Xeon).", "rev-vdW-DF2 force constants of an adsorbate by finite differences in the DFT code (101 atoms): 441 s on 16 vCPUs (AMD EPYC)."]}